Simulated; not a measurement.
{"step": "Ir(cyclo[CCH2CH2CHCHCH2CH2CH])(EtCp)* → Ir(EtCp)* + cyclo[CCH2CH2CHCHCH2CH2CH]*", "abbreviations": {"EtCp": "ethylcyclopentadienyl, C7H9"}, "face": "Ir(111)", "about": "Part of a network of reactions for the thermal atomic layer deposition of Ir on itself. The slab was cut from the crystal at rev-vdW-DF2's lattice (a = 3.859 Å), and is 11.1 Å thick, with its lowest 67% of atoms held. In rev-vdW-DF2's tests of this slab with Cl, CO and an adatom, a finer k-mesh than the energies' moved an energy of adsorption by up to 0.02 eV (1.0%), a wider cell (where the site was the same) by 0.05 eV (2.3%), and more held layers by 0.06 eV (2.9%), where the percentages are of those energies' mean size.", "method": "Plane-wave PAW DFT in our DFT code. rev-vdW-DF2 made the structures and vibrations, from starts that learned potentials proposed, and r²SCAN+rVV10, optB88-vdW and RPBE are single points on those structures. optB88-vdW is close kin to rev-vdW-DF2, so their agreement shows little, and RPBE has no dispersion, so it binds large fragments too weakly. A star marks what is adsorbed. Each fragment is alone in its cell on a clean face, where a film that grows is crowded and rough. Energies are electronic, with no zero-point energy unless they say so. The slab is Ir150, with its lowest 100 atoms held, in a cell of 1.61 nm² by 30 Å, with a dipole correction. Its k-mesh is 2×2 shifted for structures and 3×3 shifted for energies, which are extrapolated from a Gaussian smearing of 0.2 eV. Each energy had a search for lower electronic states. rev-vdW-DF2's also tested for a magnet, and the other methods have spin only where it found one. Wavenumbers are with the slab held still, so by the reduced mass the stretch of a bond to one of its atoms is too low, by up to about half where that atom is much the lighter. Reactants and products are each at their lowest found, and apart, from runs that aren't among those timed here. Atoms count as bonded within 1.22 times the sum of their covalent radii plus 0.1 Å, and hollows of different stacking aren't told apart.", "search": "The learned potential PET-MAD began 64 scans, and refined the lowest. Another learned potential climbed from 32 copies of the lowest tops. DFT tried 1 of the lowest paths, and a lower one may exist. Moves between sites and conformers are taken to be faster than the step. One calculator jumped between all these structures, which is the likely cause of any warning on its trajectory's energy.", "known_errors": ["Against 15 barriers of small molecules on Ru, Rh, Ir and NiAl, derived from measurements (three are those of functionals that match molecular beams, one of them RPBE), the mean absolute error was 0.41 eV (46% of the mean size) in rev-vdW-DF2, 0.50 (55%) in r²SCAN+rVV10, 0.35 (39%) in optB88-vdW and 0.16 (18%) in RPBE. On average rev-vdW-DF2 put the 7 from the gas 0.56 eV (77%) too low, the 5 splittings on the surface 0.29 eV (31%) too low and the 3 recombinations 0.28 eV (22%) too high. In rev-vdW-DF2, 29 differences between them of over 0.2 eV (0.87 on average) were 58% off, and 86% had the right sign. So rev-vdW-DF2 missed our pass mark (0.2 eV and 25%, with differences under 50% off and 85% right in sign). RPBE met it. Trends between faces are barely tested. No measured case had a halogen, a precursor or a large ligand, or was on Mo or a silicide.", "In all 26 whole reactions that were checked against tabulated enthalpies (of metal halides, carbonyls and RuO₄), all four methods put the way from the gaseous precursor to the film too far uphill, by a mean 1.6 to 1.9 eV a molecule (47% to 57% of the mean size). Their spread doesn't show this error, and how it's shared among the steps is unknown.", "A random 162 steps were searched again on PET-MAD alone, about three times as hard and from another seed. In rev-vdW-DF2 its top was over 0.1 eV lower (about 14% of a typical barrier) in 24, and that much higher in 11. Only 10 of the lower ones were converged saddles that lead to the products, and those were at most 0.5 eV lower.", "As a test of the program alone, VASP made r²SCAN+rVV10 single points on the same structures for 1099 steps of smaller fragments without spin. Its barriers differed from our DFT code's by a mean 0.004 eV (0.6% of their mean size), and by at most 0.03."], "outcome": "In DFT a rough band between a minimum of the reactants and one of the products showed no saddle above both, so the top is the highest minimum on it.", "top_above_the_reactants_eV": {"rev-vdW-DF2": 1.37, "r²SCAN+rVV10": 1.45, "optB88-vdW": 1.33, "RPBE": 1.27, "range": "0.18 eV, 13% of their mean size (0.12 eV without RPBE)"}, "reaction_energy_eV": {"rev-vdW-DF2": 0.03, "r²SCAN+rVV10": 0.0, "optB88-vdW": 0.03, "RPBE": -0.43, "range": "0.46 eV, 376% of their mean size (0.03 eV without RPBE)", "signs": "too near zero to tell"}, "rates": {"about": "By transition-state theory, at kT/h over the highest in free energy of the top and the two sides, with no tunnelling, diffusion or count of equivalent paths. Where two fragments meet, a constant is per site, and is to be multiplied by both coverages. The adsorbate's atoms vibrate harmonically on a rigid slab, with imaginary modes and those under 50 cm⁻¹ raised to that, which understates the entropy of what is loosely bound.", "°C": [200, 300, 400], "forward": {"rev-vdW-DF2_zero_point_change_to_the_top_eV": -0.09, "rev-vdW-DF2_prefactor_over_the_top_at_300_°C_per_s": "1.0e+14", "log10_rate_constant_per_s": {"rev-vdW-DF2": [0.2, 2.8, 4.6], "r²SCAN+rVV10": [-0.6, 2.0, 3.9], "optB88-vdW": [0.7, 3.1, 4.9], "RPBE": [1.2, 3.6, 5.3], "range": [1.8, 1.6, 1.4], "range_without_RPBE": [1.3, 1.1, 1.0]}}, "backward": {"rev-vdW-DF2_zero_point_change_to_the_top_eV": -0.07, "rev-vdW-DF2_prefactor_over_the_top_at_300_°C_per_s": "2.7e+12", "log10_rate_constant_per_s": {"rev-vdW-DF2": [-1.1, 1.3, 3.0], "r²SCAN+rVV10": [-2.3, 0.3, 2.2], "optB88-vdW": [-0.7, 1.6, 3.3], "RPBE": [-5.0, -1.9, 0.3], "range": [4.3, 3.5, 3.0], "range_without_RPBE": [1.6, 1.3, 1.1]}}}, "in_rev-vdW-DF2": {"apart": {"Ir(cyclo[CCH2CH2CHCHCH2CH2CH])(EtCp)*": "Ir to 4 Ir; C to 1 Ir (×5)", "Ir(EtCp)*": "Ir to 3 Ir", "cyclo[CCH2CH2CHCHCH2CH2CH]*": "C to 2 Ir; C to 1 Ir (×3)"}, "along_the_path": {"before": {"eV_against_the_top_on_the_structures_mesh": -0.46, "parting_Ir1–C19_Å": 2.42, "bonded": "Ir to 3 Ir; C to 1 Ir (×6)"}, "top": {"eV_against_the_top_on_the_structures_mesh": 0.0, "parting_Ir1–C19_Å": 3.64, "bonded": "Ir to 4 Ir; C to 1 Ir (×5); C to 2 Ir"}, "after": {"eV_against_the_top_on_the_structures_mesh": 0.0, "parting_Ir1–C19_Å": 3.64, "bonded": "Ir to 4 Ir; C to 1 Ir (×5); C to 2 Ir"}}, "at_the_top": {"bonds_to_the_slab_Å": {"Ir1–Ir(s)": [2.39, 2.49, 2.79, 3.07], "C9–Ir(s)": [2.13], "C10–Ir(s)": [2.17], "C14–Ir(s)": [2.2], "C16–Ir(s)": [2.2], "C18–Ir(s)": [2.1, 2.13], "C19–Ir(s)": [2.12]}, "own_bonds_Å": {"C2–C6": 1.52, "C6–C9": 1.53, "C9–C10": 1.52, "Ir1–C12": 2.04, "C10–C12": 1.51, "C12–C14": 1.51, "C9–C16": 1.5, "C14–C16": 1.44, "C18–C19": 1.5, "C19–C21": 1.53, "C21–C24": 1.55, "C24–C27": 1.51, "C27–C29": 1.34, "C29–C31": 1.5, "C18–C34": 1.52, "C31–C34": 1.54}, "bader_charge_e": -0.36, "bader_charges_e": {"Ir1": 0.07, "C2": 0.02, "C6": 0.06, "C9": -0.07, "C10": -0.09, "C12": -0.12, "C14": -0.08, "C16": -0.1, "C18": -0.21, "C19": -0.09, "C21": 0.04, "C24": 0.05, "C27": -0.04, "C29": -0.05, "C31": 0.03, "C34": 0.05}, "work_function_eV": {"clean": 5.75, "with_it": 4.53}, "d_band_centre_of_the_bonded_atoms_when_clean_eV": -2.13, "largest_move_of_a_slab_atom_Å": 0.23, "wavenumbers_cm-1": "39 67 75 89 100 107 116 125 153 161 176 179 192 230 244 249 271 293 313 328 342 349 365 407 450 469 501 538 547 571 630 671 690 695 741 770 778 805 817 839 845 857 871 873 890 915 935 939 955 963 964 969 984 1005 1017 1017 1026 1040 1064 1079 1093 1128 1144 1145 1152 1182 1205 1212 1245 1248 1249 1272 1283 1285 1304 1306 1307 1332 1346 1372 1379 1383 1392 1395 1410 1425 1455 1654 2741 2745 2785 2805 2818 2844 2864 2911 2927 2941 2946 2956 2963 2996 3003 3005 3012 3031 3044 3079", "structure_Å": "Ir1 0.00 0.00 1.89; C2 5.15 -3.01 3.26; H3 5.65 -3.43 2.36; H4 5.74 -3.32 4.13; H5 4.16 -3.50 3.32; C6 5.05 -1.50 3.18; H7 6.06 -1.07 3.01; H8 4.71 -1.11 4.16; C9 4.11 -0.90 2.13; C10 2.64 -1.28 2.23; H11 2.41 -2.24 2.70; C12 1.86 -0.08 2.73; H13 1.61 -0.11 3.81; C14 2.76 1.09 2.38; H15 2.56 2.08 2.79; C16 4.08 0.60 2.14; H17 4.98 1.15 2.43; C18 -2.73 2.56 1.74; C19 -1.48 3.32 2.07; H20 -0.72 2.64 2.52; C21 -1.58 4.60 2.89; H22 -2.14 5.38 2.33; H23 -0.56 5.00 3.02; C24 -2.26 4.43 4.27; H25 -3.34 4.34 4.13; H26 -2.11 5.37 4.83; C27 -1.71 3.29 5.08; H28 -1.01 3.56 5.87; C29 -1.93 1.97 4.92; H30 -1.41 1.30 5.61; C31 -2.80 1.23 3.94; H32 -3.51 0.61 4.52; H33 -2.16 0.48 3.41; C34 -3.59 1.99 2.86; H35 -4.19 2.80 3.32; H36 -4.34 1.29 2.43; Ir(s) -2.26 1.18 0.18; Ir(s) -1.02 -1.28 0.02; Ir(s) 0.48 1.35 -0.02; Ir(s) 1.83 -1.26 0.21; Ir(s) 4.55 -1.21 0.07; Ir(s) 3.20 1.22 0.22; Ir(s) -3.64 3.51 0.11; Ir(s) -0.89 3.60 0.05"}}, "notes": ["Whatever has over nine atoms other than H is in a wider cell than the rest. Each energy is taken against its own cell's clean slab."], "doubts": ["Some of these results are doubtful; see the notes after them."], "notes_on_the_results": {"doubts": ["Ir(cyclo[CCH2CH2CHCHCH2CH2CH])(EtCp)* has a ring that lies on the slab, and holds its Ir by only one carbon, so it's well on the way to splitting."]}, "run_times": ["a search for a fragment's poses with the learned potential PET-MAD (186 atoms): 2,216 s on 16 vCPUs (AMD EPYC).", "a search for a step's saddles with the learned potential PET-MAD (186 atoms): 10,144 s on 16 vCPUs (AMD EPYC).", "rev-vdW-DF2 search for a saddle and its ends in our DFT code, with the learned potential PET-MAD choosing the steps (186 atoms): 13,993 s on 16 vCPUs (AMD EPYC).", "rev-vdW-DF2 relaxation of a slab in our DFT code (150 atoms): 177 s on 16 vCPUs (AMD EPYC).", "a run of our DFT code that needed more memory, 2 runs (150 to 186 atoms): 260 to 382 s each on 16 vCPUs (AMD EPYC).", "rev-vdW-DF2 single point on a slab in our DFT code, with a search for lower electronic states, 2 runs (150 to 186 atoms): 962 to 1,302 s each on 32 vCPUs (AMD EPYC, Intel Xeon).", "r²SCAN+rVV10 single point on a slab in our DFT code, with a search for lower electronic states, 2 runs (150 to 186 atoms): 475 to 1,158 s each on 16 vCPUs (AMD EPYC).", "optB88-vdW single point on a slab in our DFT code, with a search for lower electronic states, 2 runs (150 to 186 atoms): 189 to 500 s each on 16 vCPUs (AMD EPYC, Intel Xeon).", "RPBE single point on a slab in our DFT code, with a search for lower electronic states, 2 runs (150 to 186 atoms): 123 to 278 s each on 16 vCPUs (AMD EPYC).", "rev-vdW-DF2 single point on a slab in our DFT code, with a search for lower electronic states (150 atoms): 111 s on 16 vCPUs (AMD EPYC).", "searches for saddles and their ends with a learned potential, and not DFT (186 atoms): 40 s on one shared H100.", "rev-vdW-DF2 force constants of an adsorbate by finite differences in our DFT code, 6 runs (186 atoms): 2,976 to 3,226 s each on 16 vCPUs (AMD EPYC)."]}